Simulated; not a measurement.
{"material": "amorphous Sc₀.₈Si₀.₂O₁.₆ on 4H-SiC", "family": "amorphous insulators on GaN and silicon carbide", "design": {"channel": "4H-SiC", "host": "Sc", "guest": "Si", "share": 0.2, "nitrogen": 0}, "what": "one periodic stack of amorphous Sc₀.₈Si₀.₂O₁.₆ and 4H-SiC(0001), with two interfaces", "formula": "Sc32C120H24O76Si128", "method": "Quenched from the melt with the learned potential PET-MAD, and partly relaxed in r²SCAN with the channel's inner planes held. The barriers use this stack's line-up, HSE06 edges for the channel, and dielectric-dependent PBE0 edges for the vibrating glass. The channel is two mirrored halves, whose backs are capped with hydrogen and face each other across a gap.", "check_against_measurements": {"summary": "Barriers for holes were compared with 18 photoemission values from three groups, mostly of simple oxides on GaN. A change of insulator within one group's values was 0.63 eV off, against 1.03 eV for predicting no change, but among the metal oxides alone it was hardly better than predicting no change. Barriers for electrons failed the same check (1.6 eV off, no better than no change), and oxynitrides, the interface's own dipole and the other properties are unchecked.", "properties": {"barrier for holes": {"bar": "missed, with an error in a change of 0.63 eV, where 0.5 was allowed and predicting no change gives 1.03", "least_change_taken_as_resolved": "0.65 eV"}}, "failed": {"barrier for electrons": "an error in a change of 1.63 eV, against a bar of 0.50 and 1.60 for predicting no change"}}, "known_limit": "Against 12 measured cases on GaN and SiC, ten of this method's conduction edges were within about 0.8 eV, as often high as low. MgO's was about 3 eV too low, and that of an oxide of Al and Ti 1.5 eV too high. So a change in the barrier for electrons between insulators was no better than predicting none.", "caveats": ["By our own rule, a cell is partly crystallised if its cations' strongest Bragg peak is over half a perfect crystal's. Glassy ones have 0.15 to 0.4 of it, and some lie between.", "The hybrid's gaps of these glasses can miss those of real films by about 2 eV either way. Silica's is 9.9 eV against a measured 8.9 (Afanas'ev and Stesmans, 2000), and MgO's barriers on GaN are 2.3 eV for holes and 0.1 for electrons, against a measured 1.2 and 2.8 (Supardan and colleagues, 2019)."], "quench_ps": 13.8, "partly_crystallised": false, "strongest_bragg_peak_of_the_cations": 0.244, "barriers_ev": {"electrons": 1.03, "holes": 2.322}, "r2scan_gap_at_one_k_point_ev": 2.634, "largest_force_left_ev_angstrom": 0.139, "structure_from_learned_potential": {"lattice_angstrom": [[9.228, 5.328, 0.0], [-9.228, 5.328, 0.0], [0.0, 0.0, 45.295]], "sites_fractional": [["Si", 0.0011, 0.5036, 0.6042], ["Si", 0.1682, 0.8322, 0.6053], ["Si", 0.0042, 0.0057, 0.6041], ["Si", 0.169, 0.3379, 0.6038], ["Si", 0.3299, 0.6652, 0.6053], ["Si", 0.3338, 0.1659, 0.6063], ["Si", 0.5006, 0.5026, 0.6058], ["Si", 0.6668, 0.8352, 0.6068], ["Si", 0.5032, 0.0005, 0.607], ["Si", 0.6635, 0.3311, 0.6047], ["Si", 0.8349, 0.6674, 0.6048], ["Si", 0.8372, 0.1681, 0.6053], ["C", 0.1672, 0.6677, 0.5903], ["C", 0.3356, 0.9997, 0.5921], ["C", 0.1699, 0.1703, 0.5909], ["C", 0.3357, 0.5027, 0.5908], ["C", 0.4996, 0.8331, 0.5925], ["C", 0.499, 0.3345, 0.5917], ["C", 0.6684, 0.6688, 0.5921], ["C", 0.834, 0.0001, 0.5914], ["C", 0.6684, 0.1665, 0.5917], ["C", 0.8315, 0.4996, 0.5912], ["C", 0.0015, 0.8353, 0.5917], ["C", 0.0007, 0.3356, 0.591], ["Si", 0.1671, 0.6671, 0.5492], ["Si", 0.334, 0.9998, 0.5501], ["Si", 0.1676, 0.1674, 0.5494], ["Si", 0.334, 0.5006, 0.5494], ["Si", 0.4998, 0.8335, 0.5502], ["Si", 0.4995, 0.3335, 0.5498], ["Si", 0.6669, 0.6672, 0.5499], ["Si", 0.833, 0.9997, 0.5496], ["Si", 0.6667, 0.1663, 0.5498], ["Si", 0.8327, 0.4998, 0.5494], ["Si", 0.0002, 0.8336, 0.5496], ["Si", 0.9998, 0.3336, 0.5494], ["C", 0.1667, 0.5, 0.5356], ["C", 0.3333, 0.8333, 0.5356], ["C", 0.1667, 1.0, 0.5356], ["C", 0.3333, 0.3333, 0.5356], ["C", 0.5, 0.6667, 0.5356], ["C", 0.5, 0.1667, 0.5356], ["C", 0.6667, 0.5, 0.5356], ["C", 0.8333, 0.8333, 0.5356], ["C", 0.6667, 1.0, 0.5356], ["C", 0.8333, 0.3333, 0.5356], ["C", 0.0, 0.6667, 0.5356], ["C", 0.0, 0.1667, 0.5356], ["Si", 0.1667, 0.5, 0.4938], ["Si", 0.3333, 0.8333, 0.4938], ["Si", 0.1667, 1.0, 0.4938], ["Si", 0.3333, 0.3333, 0.4938], ["Si", 0.5, 0.6667, 0.4938], ["Si", 0.5, 0.1667, 0.4938], ["Si", 0.6667, 0.5, 0.4938], ["Si", 0.8333, 0.8333, 0.4938], ["Si", 0.6667, 1.0, 0.4938], ["Si", 0.8333, 0.3333, 0.4938], ["Si", 0.0, 0.6667, 0.4938], ["Si", 0.0, 0.1667, 0.4938], ["C", 0.1667, 0.6667, 0.4799], ["C", 0.3333, 0.0, 0.4799], ["C", 0.1667, 0.1667, 0.4799], ["C", 0.3333, 0.5, 0.4799], ["C", 0.5, 0.8333, 0.4799], ["C", 0.5, 0.3333, 0.4799], ["C", 0.6667, 0.6667, 0.4799], ["C", 0.8333, 0.0, 0.4799], ["C", 0.6667, 0.1667, 0.4799], ["C", 0.8333, 0.5, 0.4799], ["C", 0.0, 0.8333, 0.4799], ["C", 0.0, 0.3333, 0.4799], ["Si", 0.1667, 0.6667, 0.4382], ["Si", 0.3333, 0.0, 0.4382], ["Si", 0.1667, 0.1667, 0.4382], ["Si", 0.3333, 0.5, 0.4382], ["Si", 0.5, 0.8333, 0.4382], ["Si", 0.5, 0.3333, 0.4382], ["Si", 0.6667, 0.6667, 0.4382], ["Si", 0.8333, 0.0, 0.4382], ["Si", 0.6667, 0.1667, 0.4382], ["Si", 0.8333, 0.5, 0.4382], ["Si", 0.0, 0.8333, 0.4382], ["Si", 0.0, 0.3333, 0.4382], ["C", 1.0, 0.5, 0.4245], ["C", 0.1667, 0.8333, 0.4245], ["C", 0.0, 0.0, 0.4245], ["C", 0.1667, 0.3333, 0.4245], ["C", 0.3333, 0.6667, 0.4245], ["C", 0.3333, 0.1667, 0.4245], ["C", 0.5, 0.5, 0.4245], ["C", 0.6667, 0.8333, 0.4245], ["C", 0.5, 1.0, 0.4245], ["C", 0.6667, 0.3333, 0.4245], ["C", 0.8333, 0.6667, 0.4245], ["C", 0.8333, 0.1667, 0.4245], ["Si", 1.0, 0.5, 0.3827], ["Si", 0.1667, 0.8333, 0.3827], ["Si", 0.0, 0.0, 0.3827], ["Si", 0.1667, 0.3333, 0.3827], ["Si", 0.3333, 0.6667, 0.3827], ["Si", 0.3333, 0.1667, 0.3827], ["Si", 0.5, 0.5, 0.3827], ["Si", 0.6667, 0.8333, 0.3827], ["Si", 0.5, 1.0, 0.3827], ["Si", 0.6667, 0.3333, 0.3827], ["Si", 0.8333, 0.6667, 0.3827], ["Si", 0.8333, 0.1667, 0.3827], ["C", 0.1667, 0.6667, 0.3687], ["C", 0.3333, 0.0, 0.3687], ["C", 0.1667, 0.1667, 0.3687], ["C", 0.3333, 0.5, 0.3687], ["C", 0.5, 0.8333, 0.3687], ["C", 0.5, 0.3333, 0.3687], ["C", 0.6667, 0.6667, 0.3687], ["C", 0.8333, 0.0, 0.3687], ["C", 0.6667, 0.1667, 0.3687], ["C", 0.8333, 0.5, 0.3687], ["C", 0.0, 0.8333, 0.3687], ["C", 0.0, 0.3333, 0.3687], ["H", 0.1667, 0.6667, 0.3451], ["H", 0.3333, 0.0, 0.3451], ["H", 0.1667, 0.1667, 0.3451], ["H", 0.3333, 0.5, 0.3451], ["H", 0.5, 0.8333, 0.3451], ["H", 0.5, 0.3333, 0.3451], ["H", 0.6667, 0.6667, 0.3451], ["H", 0.8333, 0.0, 0.3451], ["H", 0.6667, 0.1667, 0.3451], ["H", 0.8333, 0.5, 0.3451], ["H", 0.0, 0.8333, 0.3451], ["H", 0.0, 0.3333, 0.3451], ["Si", 0.0034, 0.504, 0.0], ["Si", 0.1671, 0.8361, 0.0], ["Si", 0.9954, 0.001, 0.9984], ["Si", 0.1654, 0.3417, 0.0003], ["Si", 0.3308, 0.666, 0.0001], ["Si", 0.3337, 0.1688, 0.0002], ["Si", 0.4981, 0.4993, 0.0004], ["Si", 0.6652, 0.8349, 0.9996], ["Si", 0.4986, 0.0032, 0.0006], ["Si", 0.6666, 0.3338, 0.0002], ["Si", 0.8334, 0.6708, 0.0004], ["Si", 0.8332, 0.1699, 0.9996], ["C", 0.1669, 0.6692, 0.0142], ["C", 0.3319, 0.0021, 0.0142], ["C", 0.1653, 0.1708, 0.0121], ["C", 0.3338, 0.5028, 0.0143], ["C", 0.4972, 0.8342, 0.0131], ["C", 0.5008, 0.3341, 0.0143], ["C", 0.6655, 0.6672, 0.0138], ["C", 0.8315, 0.0023, 0.0137], ["C", 0.6658, 0.1683, 0.014], ["C", 0.8344, 0.5022, 0.0129], ["C", 0.0003, 0.8363, 0.0135], ["C", 0.9995, 0.3371, 0.0143], ["Si", 0.1667, 0.667, 0.0557], ["Si", 0.333, 0.0003, 0.0557], ["Si", 0.1661, 0.1673, 0.0549], ["Si", 0.3335, 0.5006, 0.0558], ["Si", 0.4995, 0.8334, 0.0553], ["Si", 0.5003, 0.3333, 0.0557], ["Si", 0.6666, 0.6669, 0.0555], ["Si", 0.8331, 0.0004, 0.0552], ["Si", 0.6665, 0.1668, 0.0556], ["Si", 0.8336, 0.5003, 0.0554], ["Si", 0.9999, 0.834, 0.0553], ["Si", 1.0, 0.3339, 0.0557], ["C", 0.1667, 0.5, 0.0694], ["C", 0.3333, 0.8333, 0.0694], ["C", 0.1667, 1.0, 0.0694], ["C", 0.3333, 0.3333, 0.0694], ["C", 0.5, 0.6667, 0.0694], ["C", 0.5, 0.1667, 0.0694], ["C", 0.6667, 0.5, 0.0694], ["C", 0.8333, 0.8333, 0.0694], ["C", 0.6667, 1.0, 0.0694], ["C", 0.8333, 0.3333, 0.0694], ["C", 0.0, 0.6667, 0.0694], ["C", 0.0, 0.1667, 0.0694], ["Si", 0.1667, 0.5, 0.1112], ["Si", 0.3333, 0.8333, 0.1112], ["Si", 0.1667, 1.0, 0.1112], ["Si", 0.3333, 0.3333, 0.1112], ["Si", 0.5, 0.6667, 0.1112], ["Si", 0.5, 0.1667, 0.1112], ["Si", 0.6667, 0.5, 0.1112], ["Si", 0.8333, 0.8333, 0.1112], ["Si", 0.6667, 1.0, 0.1112], ["Si", 0.8333, 0.3333, 0.1112], ["Si", 0.0, 0.6667, 0.1112], ["Si", 0.0, 0.1667, 0.1112], ["C", 0.1667, 0.6667, 0.1251], ["C", 0.3333, 0.0, 0.1251], ["C", 0.1667, 0.1667, 0.1251], ["C", 0.3333, 0.5, 0.1251], ["C", 0.5, 0.8333, 0.1251], ["C", 0.5, 0.3333, 0.1251], ["C", 0.6667, 0.6667, 0.1251], ["C", 0.8333, 0.0, 0.1251], ["C", 0.6667, 0.1667, 0.1251], ["C", 0.8333, 0.5, 0.1251], ["C", 0.0, 0.8333, 0.1251], ["C", 0.0, 0.3333, 0.1251], ["Si", 0.1667, 0.6667, 0.1668], ["Si", 0.3333, 0.0, 0.1668], ["Si", 0.1667, 0.1667, 0.1668], ["Si", 0.3333, 0.5, 0.1668], ["Si", 0.5, 0.8333, 0.1668], ["Si", 0.5, 0.3333, 0.1668], ["Si", 0.6667, 0.6667, 0.1668], ["Si", 0.8333, 0.0, 0.1668], ["Si", 0.6667, 0.1667, 0.1668], ["Si", 0.8333, 0.5, 0.1668], ["Si", 0.0, 0.8333, 0.1668], ["Si", 0.0, 0.3333, 0.1668], ["C", 1.0, 0.5, 0.1805], ["C", 0.1667, 0.8333, 0.1805], ["C", 0.0, 0.0, 0.1805], ["C", 0.1667, 0.3333, 0.1805], ["C", 0.3333, 0.6667, 0.1805], ["C", 0.3333, 0.1667, 0.1805], ["C", 0.5, 0.5, 0.1805], ["C", 0.6667, 0.8333, 0.1805], ["C", 0.5, 1.0, 0.1805], ["C", 0.6667, 0.3333, 0.1805], ["C", 0.8333, 0.6667, 0.1805], ["C", 0.8333, 0.1667, 0.1805], ["Si", 1.0, 0.5, 0.2223], ["Si", 0.1667, 0.8333, 0.2223], ["Si", 0.0, 0.0, 0.2223], ["Si", 0.1667, 0.3333, 0.2223], ["Si", 0.3333, 0.6667, 0.2223], ["Si", 0.3333, 0.1667, 0.2223], ["Si", 0.5, 0.5, 0.2223], ["Si", 0.6667, 0.8333, 0.2223], ["Si", 0.5, 1.0, 0.2223], ["Si", 0.6667, 0.3333, 0.2223], ["Si", 0.8333, 0.6667, 0.2223], ["Si", 0.8333, 0.1667, 0.2223], ["C", 0.1667, 0.6667, 0.2363], ["C", 0.3333, 0.0, 0.2363], ["C", 0.1667, 0.1667, 0.2363], ["C", 0.3333, 0.5, 0.2363], ["C", 0.5, 0.8333, 0.2363], ["C", 0.5, 0.3333, 0.2363], ["C", 0.6667, 0.6667, 0.2363], ["C", 0.8333, 0.0, 0.2363], ["C", 0.6667, 0.1667, 0.2363], ["C", 0.8333, 0.5, 0.2363], ["C", 0.0, 0.8333, 0.2363], ["C", 0.0, 0.3333, 0.2363], ["H", 0.1667, 0.6667, 0.2599], ["H", 0.3333, 0.0, 0.2599], ["H", 0.1667, 0.1667, 0.2599], ["H", 0.3333, 0.5, 0.2599], ["H", 0.5, 0.8333, 0.2599], ["H", 0.5, 0.3333, 0.2599], ["H", 0.6667, 0.6667, 0.2599], ["H", 0.8333, 0.0, 0.2599], ["H", 0.6667, 0.1667, 0.2599], ["H", 0.8333, 0.5, 0.2599], ["H", 0.0, 0.8333, 0.2599], ["H", 0.0, 0.3333, 0.2599], ["Sc", 0.0305, 0.1839, 0.6672], ["Si", 0.0566, 0.7801, 0.776], ["Si", 0.6592, 0.0201, 0.8956], ["O", 0.5356, 0.7044, 0.8019], ["Sc", 0.1486, 0.4078, 0.8793], ["O", 0.6196, 0.4792, 0.7755], ["Si", 0.2172, 0.9423, 0.7208], ["Sc", 0.6576, 0.5042, 0.9392], ["Sc", 0.6995, 0.0214, 0.6727], ["O", 0.3723, 0.3657, 0.7421], ["O", 0.9794, 0.9882, 0.963], ["O", 0.18, 0.5981, 0.8539], ["O", 0.8513, 0.1624, 0.6414], ["O", 0.0073, 0.8871, 0.7907], ["O", 0.7964, 0.9957, 0.9044], ["O", 0.4895, 0.4812, 0.9645], ["Sc", 0.8178, 0.4724, 0.6662], ["O", 0.6336, 0.5489, 0.852], ["O", 0.3511, 0.0161, 0.9086], ["O", 0.1845, 0.6631, 0.9188], ["O", 0.3093, 0.3615, 0.8643], ["O", 0.6659, 0.8393, 0.643], ["O", 0.3397, 0.1591, 0.6419], ["O", 0.9733, 0.488, 0.694], ["Si", 0.2985, 0.2568, 0.7144], ["O", 0.1351, 0.7506, 0.8068], ["Sc", 0.154, 0.6636, 0.6713], ["O", 0.9661, 0.6549, 0.8497], ["Sc", 0.5572, 0.0867, 0.8247], ["O", 0.93, 0.6296, 0.7651], ["O", 0.9619, 0.3754, 0.759], ["O", 0.116, 0.8183, 0.6973], ["O", 0.1729, 0.3725, 0.9638], ["Sc", 0.0029, 0.8569, 0.6656], ["Sc", 0.0273, 0.8631, 0.8322], ["O", 0.1721, 0.8305, 0.9638], ["Sc", 0.8155, 0.8596, 0.9363], ["O", 0.6755, 0.167, 0.9115], ["Sc", 0.3357, 0.5032, 0.6675], ["O", 0.9608, 0.8171, 0.9084], ["O", 0.6371, 0.0196, 0.8599], ["Sc", 0.9876, 0.048, 0.8815], ["O", 0.0681, 0.2693, 0.7982], ["Sc", 0.8761, 0.3124, 0.7174], ["O", 0.1707, 0.347, 0.64], ["O", 0.0217, 0.2236, 0.8602], ["O", 0.8543, 0.8443, 0.8537], ["Sc", 0.4761, 0.5195, 0.887], ["O", 0.6634, 0.8283, 0.9641], ["O", 0.5276, 0.9963, 0.7764], ["Sc", 0.8213, 0.6529, 0.8812], ["Sc", 0.3819, 0.7911, 0.8674], ["Sc", 0.1829, 0.2422, 0.8279], ["O", 0.0411, 0.3902, 0.9173], ["Sc", 0.0115, 0.6946, 0.9347], ["O", 0.4477, 0.281, 0.6991], ["Sc", 0.5505, 0.376, 0.8212], ["O", 0.1927, 0.8694, 0.7536], ["O", 0.9992, 0.5173, 0.64], ["O", 0.8369, 0.1902, 0.9645], ["O", 0.8481, 0.8565, 0.6865], ["O", 0.4554, 0.1832, 0.8454], ["Sc", 0.4279, 0.5128, 0.776], ["O", 0.5676, 0.8958, 0.7084], ["Sc", 0.4972, 0.1638, 0.9354], ["Sc", 0.6832, 0.6824, 0.6715], ["O", 0.5209, 0.0116, 0.6435], ["Sc", 0.7997, 0.4244, 0.7775], ["O", 0.8344, 0.5166, 0.9145], ["Si", 0.0701, 0.6121, 0.8309], ["O", 0.8927, 0.1514, 0.6988], ["O", 0.5009, 0.5178, 0.6421], ["O", 0.6688, 0.3347, 0.9628], ["Sc", 0.325, 0.1558, 0.8806], ["O", 0.3124, 0.6547, 0.9633], ["O", 0.3032, 0.4932, 0.9163], ["O", 0.6667, 0.6487, 0.9102], ["O", 0.4014, 0.8698, 0.8283], ["O", 0.6551, 0.3245, 0.6412], ["O", 0.0184, 0.5114, 0.9629], ["O", 0.5055, 0.8797, 0.9069], ["O", 0.7219, 0.5355, 0.6954], ["Si", 0.0734, 0.4125, 0.7866], ["O", 0.5104, 0.6188, 0.6983], ["Sc", 0.2859, 0.299, 0.9383], ["O", 0.2986, 0.6535, 0.6979], ["Sc", 0.8472, 0.3276, 0.9347], ["O", 0.1566, 0.8183, 0.6414], ["O", 0.6784, 0.2941, 0.81], ["Sc", 0.5968, 0.4245, 0.7297], ["O", 0.8328, 0.671, 0.9634], ["O", 0.3434, 0.175, 0.9639], ["O", 0.489, 0.0085, 0.9644], ["O", 0.0217, 0.022, 0.6405], ["O", 0.4458, 0.6953, 0.7491], ["Sc", 0.6435, 0.7395, 0.8377], ["Sc", 0.4063, 0.7818, 0.7876], ["O", 0.2135, 0.3133, 0.6936], ["Si", 0.1815, 0.5177, 0.9392], ["O", 0.3077, 0.6483, 0.6415], ["Sc", 0.3496, 0.8453, 0.9367], ["O", 0.1474, 0.0533, 0.8513], ["O", 0.3848, 0.0096, 0.7112], ["O", 0.1633, 0.1607, 0.9075], ["O", 0.4741, 0.3318, 0.9127], ["O", 0.9859, 0.4664, 0.8109], ["O", 0.6693, 0.1813, 0.6926], ["O", 0.189, 0.0815, 0.7201], ["O", 0.6888, 0.2988, 0.742], ["Sc", 0.4881, 0.1581, 0.6688], ["O", 0.3673, 0.3577, 0.8064], ["Sc", 0.5628, 0.0641, 0.7341], ["Si", 0.4564, 0.7224, 0.7143], ["O", 0.4824, 0.6841, 0.8651], ["O", 0.2387, 0.5472, 0.7853], ["O", 0.8395, 0.666, 0.6423]]}, "structure_after_r2scan": {"lattice_angstrom": [[9.228, 5.328, 0.0], [-9.228, 5.328, 0.0], [0.0, 0.0, 45.295]], "sites_fractional": [["Si", 0.0008, 0.5017, 0.6039], ["Si", 0.168, 0.8304, 0.6052], ["Si", 0.0034, 0.0037, 0.6041], ["Si", 0.1683, 0.336, 0.6036], ["Si", 0.3296, 0.6632, 0.6052], ["Si", 0.3336, 0.1641, 0.6062], ["Si", 0.5002, 0.5006, 0.6056], ["Si", 0.6663, 0.8329, 0.6067], ["Si", 0.5025, 0.9982, 0.6066], ["Si", 0.663, 0.3289, 0.6046], ["Si", 0.8341, 0.6652, 0.6049], ["Si", 0.8362, 0.166, 0.605], ["C", 0.167, 0.6661, 0.5903], ["C", 0.335, 0.9981, 0.592], ["C", 0.1693, 0.1684, 0.591], ["C", 0.3352, 0.5008, 0.5908], ["C", 0.4992, 0.831, 0.5924], ["C", 0.4988, 0.3329, 0.5917], ["C", 0.6681, 0.6671, 0.5922], ["C", 0.8334, 0.9983, 0.5914], ["C", 0.6679, 0.1649, 0.5916], ["C", 0.831, 0.4979, 0.5913], ["C", 0.001, 0.8335, 0.5919], ["C", 0.0002, 0.334, 0.5909], ["Si", 0.1672, 0.6668, 0.5492], ["Si", 0.3339, 0.9994, 0.55], ["Si", 0.1676, 0.1671, 0.5494], ["Si", 0.3338, 0.5002, 0.5493], ["Si", 0.4997, 0.833, 0.5501], ["Si", 0.4994, 0.3332, 0.5498], ["Si", 0.6669, 0.6669, 0.5499], ["Si", 0.8329, 0.9993, 0.5497], ["Si", 0.6667, 0.166, 0.5497], ["Si", 0.8324, 0.4994, 0.5494], ["Si", 0.0, 0.8333, 0.5496], ["Si", 0.9997, 0.3333, 0.5493], ["C", 0.1667, 0.5, 0.5356], ["C", 0.3333, 0.8333, 0.5356], ["C", 0.1667, 1.0, 0.5356], ["C", 0.3333, 0.3333, 0.5356], ["C", 0.5, 0.6667, 0.5356], ["C", 0.5, 0.1667, 0.5356], ["C", 0.6667, 0.5, 0.5356], ["C", 0.8333, 0.8333, 0.5356], ["C", 0.6667, 1.0, 0.5356], ["C", 0.8333, 0.3333, 0.5356], ["C", 0.0, 0.6667, 0.5356], ["C", 0.0, 0.1667, 0.5356], ["Si", 0.1667, 0.5, 0.4938], ["Si", 0.3333, 0.8333, 0.4938], ["Si", 0.1667, 1.0, 0.4938], ["Si", 0.3333, 0.3333, 0.4938], ["Si", 0.5, 0.6667, 0.4938], ["Si", 0.5, 0.1667, 0.4938], ["Si", 0.6667, 0.5, 0.4938], ["Si", 0.8333, 0.8333, 0.4938], ["Si", 0.6667, 1.0, 0.4938], ["Si", 0.8333, 0.3333, 0.4938], ["Si", 0.0, 0.6667, 0.4938], ["Si", 0.0, 0.1667, 0.4938], ["C", 0.1667, 0.6667, 0.4799], ["C", 0.3333, 0.0, 0.4799], ["C", 0.1667, 0.1667, 0.4799], ["C", 0.3333, 0.5, 0.4799], ["C", 0.5, 0.8333, 0.4799], ["C", 0.5, 0.3333, 0.4799], ["C", 0.6667, 0.6667, 0.4799], ["C", 0.8333, 0.0, 0.4799], ["C", 0.6667, 0.1667, 0.4799], ["C", 0.8333, 0.5, 0.4799], ["C", 0.0, 0.8333, 0.4799], ["C", 0.0, 0.3333, 0.4799], ["Si", 0.1667, 0.6667, 0.4382], ["Si", 0.3333, 0.0, 0.4382], ["Si", 0.1667, 0.1667, 0.4382], ["Si", 0.3333, 0.5, 0.4382], ["Si", 0.5, 0.8333, 0.4382], ["Si", 0.5, 0.3333, 0.4382], ["Si", 0.6667, 0.6667, 0.4382], ["Si", 0.8333, 0.0, 0.4382], ["Si", 0.6667, 0.1667, 0.4382], ["Si", 0.8333, 0.5, 0.4382], ["Si", 0.0, 0.8333, 0.4382], ["Si", 0.0, 0.3333, 0.4382], ["C", 1.0, 0.5, 0.4245], ["C", 0.1667, 0.8333, 0.4245], ["C", 0.0, 0.0, 0.4245], ["C", 0.1667, 0.3333, 0.4245], ["C", 0.3333, 0.6667, 0.4245], ["C", 0.3333, 0.1667, 0.4245], ["C", 0.5, 0.5, 0.4245], ["C", 0.6667, 0.8333, 0.4245], ["C", 0.5, 1.0, 0.4245], ["C", 0.6667, 0.3333, 0.4245], ["C", 0.8333, 0.6667, 0.4245], ["C", 0.8333, 0.1667, 0.4245], ["Si", 1.0, 0.5, 0.3827], ["Si", 0.1667, 0.8333, 0.3827], ["Si", 0.0, 0.0, 0.3827], ["Si", 0.1667, 0.3333, 0.3827], ["Si", 0.3333, 0.6667, 0.3827], ["Si", 0.3333, 0.1667, 0.3827], ["Si", 0.5, 0.5, 0.3827], ["Si", 0.6667, 0.8333, 0.3827], ["Si", 0.5, 1.0, 0.3827], ["Si", 0.6667, 0.3333, 0.3827], ["Si", 0.8333, 0.6667, 0.3827], ["Si", 0.8333, 0.1667, 0.3827], ["C", 0.1667, 0.6667, 0.3687], ["C", 0.3333, 0.0, 0.3687], ["C", 0.1667, 0.1667, 0.3687], ["C", 0.3333, 0.5, 0.3687], ["C", 0.5, 0.8333, 0.3687], ["C", 0.5, 0.3333, 0.3687], ["C", 0.6667, 0.6667, 0.3687], ["C", 0.8333, 0.0, 0.3687], ["C", 0.6667, 0.1667, 0.3687], ["C", 0.8333, 0.5, 0.3687], ["C", 0.0, 0.8333, 0.3687], ["C", 0.0, 0.3333, 0.3687], ["H", 0.1667, 0.6667, 0.3451], ["H", 0.3333, 0.0, 0.3451], ["H", 0.1667, 0.1667, 0.3451], ["H", 0.3333, 0.5, 0.3451], ["H", 0.5, 0.8333, 0.3451], ["H", 0.5, 0.3333, 0.3451], ["H", 0.6667, 0.6667, 0.3451], ["H", 0.8333, 0.0, 0.3451], ["H", 0.6667, 0.1667, 0.3451], ["H", 0.8333, 0.5, 0.3451], ["H", 0.0, 0.8333, 0.3451], ["H", 0.0, 0.3333, 0.3451], ["Si", 0.0017, 0.502, 0.9999], ["Si", 0.1671, 0.8337, 0.9998], ["Si", 0.9949, 0.9983, 0.9981], ["Si", 0.1651, 0.3401, 0.0002], ["Si", 0.3302, 0.6635, 1.0], ["Si", 0.3337, 0.1664, 0.0002], ["Si", 0.4976, 0.4971, 0.0003], ["Si", 0.6644, 0.8325, 0.9995], ["Si", 0.4987, 0.0008, 0.0007], ["Si", 0.6664, 0.3315, 0.0004], ["Si", 0.833, 0.6686, 0.0003], ["Si", 0.8332, 0.1673, 0.9996], ["C", 0.1666, 0.6671, 0.014], ["C", 0.3317, 0.0, 0.0141], ["C", 0.1649, 0.1688, 0.0118], ["C", 0.3337, 0.5009, 0.0142], ["C", 0.4969, 0.832, 0.013], ["C", 0.5005, 0.3323, 0.0142], ["C", 0.6651, 0.6653, 0.0136], ["C", 0.8313, 0.9999, 0.0136], ["C", 0.6658, 0.1661, 0.014], ["C", 0.8334, 0.5005, 0.013], ["C", 0.0003, 0.8343, 0.0133], ["C", 0.9991, 0.3354, 0.0141], ["Si", 0.1667, 0.6666, 0.0556], ["Si", 0.3328, 0.9999, 0.0556], ["Si", 0.1658, 0.167, 0.0548], ["Si", 0.3335, 0.5003, 0.0558], ["Si", 0.4993, 0.8329, 0.0552], ["Si", 0.5003, 0.3329, 0.0557], ["Si", 0.6665, 0.6664, 0.0554], ["Si", 0.833, 1.0, 0.0551], ["Si", 0.6664, 0.1664, 0.0556], ["Si", 0.8333, 0.5, 0.0553], ["Si", 0.0, 0.8336, 0.0552], ["Si", 1.0, 0.3336, 0.0556], ["C", 0.1667, 0.5, 0.0694], ["C", 0.3333, 0.8333, 0.0694], ["C", 0.1667, 1.0, 0.0694], ["C", 0.3333, 0.3333, 0.0694], ["C", 0.5, 0.6667, 0.0694], ["C", 0.5, 0.1667, 0.0694], ["C", 0.6667, 0.5, 0.0694], ["C", 0.8333, 0.8333, 0.0694], ["C", 0.6667, 1.0, 0.0694], ["C", 0.8333, 0.3333, 0.0694], ["C", 0.0, 0.6667, 0.0694], ["C", 0.0, 0.1667, 0.0694], ["Si", 0.1667, 0.5, 0.1112], ["Si", 0.3333, 0.8333, 0.1112], ["Si", 0.1667, 1.0, 0.1112], ["Si", 0.3333, 0.3333, 0.1112], ["Si", 0.5, 0.6667, 0.1112], ["Si", 0.5, 0.1667, 0.1112], ["Si", 0.6667, 0.5, 0.1112], ["Si", 0.8333, 0.8333, 0.1112], ["Si", 0.6667, 1.0, 0.1112], ["Si", 0.8333, 0.3333, 0.1112], ["Si", 0.0, 0.6667, 0.1112], ["Si", 0.0, 0.1667, 0.1112], ["C", 0.1667, 0.6667, 0.1251], ["C", 0.3333, 0.0, 0.1251], ["C", 0.1667, 0.1667, 0.1251], ["C", 0.3333, 0.5, 0.1251], ["C", 0.5, 0.8333, 0.1251], ["C", 0.5, 0.3333, 0.1251], ["C", 0.6667, 0.6667, 0.1251], ["C", 0.8333, 0.0, 0.1251], ["C", 0.6667, 0.1667, 0.1251], ["C", 0.8333, 0.5, 0.1251], ["C", 0.0, 0.8333, 0.1251], ["C", 0.0, 0.3333, 0.1251], ["Si", 0.1667, 0.6667, 0.1668], ["Si", 0.3333, 0.0, 0.1668], ["Si", 0.1667, 0.1667, 0.1668], ["Si", 0.3333, 0.5, 0.1668], ["Si", 0.5, 0.8333, 0.1668], ["Si", 0.5, 0.3333, 0.1668], ["Si", 0.6667, 0.6667, 0.1668], ["Si", 0.8333, 0.0, 0.1668], ["Si", 0.6667, 0.1667, 0.1668], ["Si", 0.8333, 0.5, 0.1668], ["Si", 0.0, 0.8333, 0.1668], ["Si", 0.0, 0.3333, 0.1668], ["C", 1.0, 0.5, 0.1805], ["C", 0.1667, 0.8333, 0.1805], ["C", 0.0, 0.0, 0.1805], ["C", 0.1667, 0.3333, 0.1805], ["C", 0.3333, 0.6667, 0.1805], ["C", 0.3333, 0.1667, 0.1805], ["C", 0.5, 0.5, 0.1805], ["C", 0.6667, 0.8333, 0.1805], ["C", 0.5, 1.0, 0.1805], ["C", 0.6667, 0.3333, 0.1805], ["C", 0.8333, 0.6667, 0.1805], ["C", 0.8333, 0.1667, 0.1805], ["Si", 1.0, 0.5, 0.2223], ["Si", 0.1667, 0.8333, 0.2223], ["Si", 0.0, 0.0, 0.2223], ["Si", 0.1667, 0.3333, 0.2223], ["Si", 0.3333, 0.6667, 0.2223], ["Si", 0.3333, 0.1667, 0.2223], ["Si", 0.5, 0.5, 0.2223], ["Si", 0.6667, 0.8333, 0.2223], ["Si", 0.5, 1.0, 0.2223], ["Si", 0.6667, 0.3333, 0.2223], ["Si", 0.8333, 0.6667, 0.2223], ["Si", 0.8333, 0.1667, 0.2223], ["C", 0.1667, 0.6667, 0.2363], ["C", 0.3333, 0.0, 0.2363], ["C", 0.1667, 0.1667, 0.2363], ["C", 0.3333, 0.5, 0.2363], ["C", 0.5, 0.8333, 0.2363], ["C", 0.5, 0.3333, 0.2363], ["C", 0.6667, 0.6667, 0.2363], ["C", 0.8333, 0.0, 0.2363], ["C", 0.6667, 0.1667, 0.2363], ["C", 0.8333, 0.5, 0.2363], ["C", 0.0, 0.8333, 0.2363], ["C", 0.0, 0.3333, 0.2363], ["H", 0.1667, 0.6667, 0.2599], ["H", 0.3333, 0.0, 0.2599], ["H", 0.1667, 0.1667, 0.2599], ["H", 0.3333, 0.5, 0.2599], ["H", 0.5, 0.8333, 0.2599], ["H", 0.5, 0.3333, 0.2599], ["H", 0.6667, 0.6667, 0.2599], ["H", 0.8333, 0.0, 0.2599], ["H", 0.6667, 0.1667, 0.2599], ["H", 0.8333, 0.5, 0.2599], ["H", 0.0, 0.8333, 0.2599], ["H", 0.0, 0.3333, 0.2599], ["Sc", 0.0274, 0.1806, 0.6665], ["Si", 0.0537, 0.7553, 0.7763], ["Si", 0.6599, 0.0138, 0.8946], ["O", 0.5272, 0.6865, 0.8021], ["Sc", 0.1434, 0.3618, 0.8815], ["O", 0.6175, 0.4618, 0.7761], ["Si", 0.2133, 0.9285, 0.7213], ["Sc", 0.6578, 0.4991, 0.9396], ["Sc", 0.6953, 0.0122, 0.6721], ["O", 0.3687, 0.3525, 0.7421], ["O", 0.9791, 0.9839, 0.9626], ["O", 0.1764, 0.5639, 0.8536], ["O", 0.8485, 0.1597, 0.6412], ["O", 0.0069, 0.8612, 0.7925], ["O", 0.793, 0.9825, 0.904], ["O", 0.4892, 0.4778, 0.9644], ["Sc", 0.8182, 0.467, 0.666], ["O", 0.6347, 0.5346, 0.8515], ["O", 0.3483, 0.0134, 0.9102], ["O", 0.1907, 0.6603, 0.9177], ["O", 0.3142, 0.3451, 0.8631], ["O", 0.6666, 0.835, 0.643], ["O", 0.3399, 0.1566, 0.6418], ["O", 0.9689, 0.4726, 0.6935], ["Si", 0.2954, 0.2439, 0.7143], ["O", 0.1357, 0.72, 0.806], ["Sc", 0.1541, 0.6576, 0.6705], ["O", 0.9702, 0.6334, 0.8502], ["Sc", 0.5527, 0.0692, 0.8261], ["O", 0.9271, 0.6067, 0.7649], ["O", 0.9538, 0.3499, 0.759], ["O", 0.1137, 0.8075, 0.6972], ["O", 0.1747, 0.3707, 0.9635], ["Sc", 0.0037, 0.8532, 0.6656], ["Sc", 0.0352, 0.8416, 0.8334], ["O", 0.1722, 0.8265, 0.9635], ["Sc", 0.8129, 0.8515, 0.937], ["O", 0.677, 0.1596, 0.9117], ["Sc", 0.3344, 0.4962, 0.6673], ["O", 0.9618, 0.812, 0.9076], ["O", 0.6545, 0.0266, 0.8591], ["Sc", 0.9827, 0.0221, 0.8815], ["O", 0.0603, 0.2393, 0.7972], ["Sc", 0.8691, 0.2969, 0.7169], ["O", 0.1695, 0.3446, 0.6399], ["O", 0.0168, 0.1933, 0.8582], ["O", 0.8582, 0.8252, 0.8529], ["Sc", 0.4793, 0.5079, 0.8861], ["O", 0.6604, 0.8233, 0.9639], ["O", 0.5146, 0.9747, 0.7777], ["Sc", 0.8213, 0.6388, 0.8811], ["Sc", 0.3651, 0.7531, 0.8691], ["Sc", 0.1788, 0.2166, 0.8268], ["O", 0.0445, 0.3871, 0.9175], ["Sc", 0.0123, 0.689, 0.935], ["O", 0.4454, 0.2678, 0.6995], ["Sc", 0.547, 0.3595, 0.8206], ["O", 0.1865, 0.8515, 0.7537], ["O", 0.9988, 0.5149, 0.6398], ["O", 0.8383, 0.1844, 0.9644], ["O", 0.8476, 0.8441, 0.6872], ["O", 0.452, 0.169, 0.8458], ["Sc", 0.419, 0.4964, 0.7761], ["O", 0.5639, 0.8837, 0.7087], ["Sc", 0.501, 0.1604, 0.9358], ["Sc", 0.6815, 0.6737, 0.6719], ["O", 0.5189, 0.0067, 0.643], ["Sc", 0.7937, 0.4016, 0.7778], ["O", 0.8349, 0.5099, 0.9149], ["Si", 0.0675, 0.5824, 0.8311], ["O", 0.8873, 0.1378, 0.698], ["O", 0.5002, 0.5143, 0.642], ["O", 0.67, 0.3311, 0.9629], ["Sc", 0.3271, 0.1498, 0.8806], ["O", 0.3128, 0.6509, 0.9628], ["O", 0.3079, 0.4877, 0.9157], ["O", 0.6681, 0.6391, 0.9095], ["O", 0.3944, 0.8494, 0.8316], ["O", 0.655, 0.3208, 0.6411], ["O", 0.0118, 0.5093, 0.9628], ["O", 0.5015, 0.8747, 0.9048], ["O", 0.7161, 0.522, 0.6955], ["Si", 0.0642, 0.3831, 0.7864], ["O", 0.5072, 0.6099, 0.6987], ["Sc", 0.2896, 0.2967, 0.9391], ["O", 0.2941, 0.6422, 0.6978], ["Sc", 0.8497, 0.3233, 0.9353], ["O", 0.1571, 0.8154, 0.6413], ["O", 0.6714, 0.2736, 0.81], ["Sc", 0.5947, 0.4107, 0.7301], ["O", 0.8323, 0.6682, 0.9631], ["O", 0.3442, 0.1711, 0.9639], ["O", 0.49, 0.0037, 0.9643], ["O", 0.0182, 0.0176, 0.6407], ["O", 0.4339, 0.6829, 0.7496], ["Sc", 0.647, 0.7249, 0.8363], ["Sc", 0.3948, 0.7636, 0.7893], ["O", 0.2127, 0.3014, 0.6931], ["Si", 0.1887, 0.5156, 0.938], ["O", 0.3081, 0.6444, 0.6414], ["Sc", 0.3513, 0.8444, 0.9366], ["O", 0.1495, 0.0331, 0.8525], ["O", 0.3813, 0.9956, 0.7127], ["O", 0.1597, 0.1727, 0.9061], ["O", 0.4751, 0.3264, 0.9128], ["O", 0.9781, 0.4374, 0.8112], ["O", 0.6648, 0.1691, 0.6926], ["O", 0.186, 0.0684, 0.7203], ["O", 0.6828, 0.2808, 0.7422], ["Sc", 0.4893, 0.1539, 0.668], ["O", 0.3624, 0.3376, 0.8054], ["Sc", 0.5579, 0.0472, 0.735], ["Si", 0.4504, 0.7109, 0.7148], ["O", 0.4928, 0.6767, 0.8648], ["O", 0.2297, 0.518, 0.7856], ["O", 0.8386, 0.6624, 0.6425]]}, "definitions": "The barrier for holes is the channel's valence edge less the insulator's, and that for electrons is the insulator's conduction edge less the channel's. By our own rule, the glass's valence edge passes over one filled level for every 20 anions, which in oxides usually puts it 0.2 to 0.7 eV under the highest, and with nitrogen can put it further. Its conduction edge passes over up to as many empty levels that are spread over fewer than ten atoms.", "run_times": ["r²SCAN and HSE06 on the channel's crystal (8 atoms): 8 s on 16 vCPUs (Intel Xeon).", "melt, quench and vibrations of the glass with PET-MAD, 6 runs (104 atoms): 2,207 to 3,698 s each on 4 vCPUs (AMD EPYC).", "r²SCAN relaxation of the glass in the DFT code, 6 runs (104 atoms): 106 to 353 s each on 16 vCPUs (AMD EPYC, Intel Xeon).", "levels of the glass in the DFT code, once with HSE06 and twice with dielectric-dependent PBE0, 6 runs (104 atoms): 241 to 476 s each on 16 vCPUs (AMD EPYC, Intel Xeon).", "melt and quench of the insulator on the channel with PET-MAD, 10 runs (284 atoms): 1,145 to 1,825 s each on 16 vCPUs (AMD EPYC, Intel Xeon).", "r²SCAN relaxation of the stack in the DFT code, 10 runs (380 atoms): 233 to 642 s each on 16 vCPUs (Intel Xeon)."]}